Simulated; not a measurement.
{"formula": "ZnTe", "space_group": "F-43m", "property": "infrared spectrum", "method": {"name": "r²SCAN+rVV10, from the harmonic vibrations at Γ and the Born charges, with the response to a field in r²SCAN", "program": "dft", "known_error": "In our tests of r²SCAN on 200 measured infrared and Raman lines of 41 crystals, half of the frequencies were within 1.6% and nine in ten within 7%, soft ones worst, but no intensity was compared with a measurement."}, "notes": ["By symmetry, the optical modes are T2, seen in both Raman and infrared spectra.", "The lines are at their harmonic, transverse frequencies. Stability away from Γ wasn't calculated. Intensities are areas, averaged over directions and for a mole of the formula as it's written. A relative one has the largest as 100. Only the main shares of the kinetic energy are given.", "The values leave out spin–orbit coupling.", "The remaining notes are on the crystal's structure and ground state.", "The gap in r²SCAN+rVV10 is typically 20 to 30% too narrow, by our tests.", "With spin–orbit coupling a gap in r²SCAN+rVV10 is usually too narrow, so it needn't be nearer the real one than the gap without."], "structure": {"cell": {"a": 6.082}, "sites": [["Zn", "4a", 0, 0, 0], ["Te", "4c", 0.25, 0.25, 0.25]], "relaxed_in": "r²SCAN+rVV10", "starting_structure": "a calculated one from the Materials Project"}, "values": {"infrared_active_lines": 1, "strongest_line_cm-1": 181, "its_intensity_km_per_mol": 271, "total_intensity_km_per_mol": 271, "highest_polar_longitudinal_frequency_cm-1": 207, "lines": [{"frequency_cm-1": 181, "symmetry": "T2", "relative_intensity": 100, "raman_active": true, "kinetic_energy": "Zn 66%, Te 34%"}]}, "measured": ["The measured highest zone-centre phonon that isn't an LO mode is 177 cm⁻¹, at room temperature, by inelastic neutron scattering, on a composite of 16 twinned crystals (Vagelatos et al., The Journal of Chemical Physics, 1974).", "A measured frequency includes anharmonicity, which a harmonic one leaves out, and a mode that the measurement doesn't see can lie higher.", "Measured: zone-centre LO phonon 210 cm⁻¹ (low temperature, from phonon peak separation, cathodoluminescence phonon replicas).", "Measured: zone-centre LO phonon 205 cm⁻¹ (zincblende).", "Measured: zone-centre LO phonon 208 cm⁻¹ (zincblende)."], "ground_state": {"method": "r²SCAN+rVV10", "program": "dft", "energy_above_hull_meV_per_atom": 0, "magnetic_order": "none"}, "notes_on_the_results": {"notes": ["The measured lines, matched by symmetry and order, are as quoted by Mina et al. (arXiv:2610.40157).", "The Born charges, as means over directions and each element's atoms, are 2.00 for Zn and −2.00 for Te. A flat surface's strongest phonon polariton, at which the permittivity is −1, lies at 205 cm⁻¹.", "The remaining notes are on the crystal's structure and ground state.", "The crystal's relaxation began in space group P3_1 with 6 atoms in the primitive cell, and ended within 0.03 Å of the higher symmetry of space group F-43m."]}, "run_times": {"this_property": ["r²SCAN+rVV10 finite-difference Γ-point phonons with their ground state (2 atoms, 7×7×7 k-mesh): 87 s on 4 vCPUs (AMD EPYC).", "r²SCAN DFPT permittivity and Born charges with their ground state (2 atoms, 7×7×7 k-mesh, 8×8×8 k-mesh for the field's response in a reduced basis): 71 s on 4 vCPUs (AMD EPYC).", "Together these used 11 vCPU-minutes."]}}